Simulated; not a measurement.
{"formula": "Rb2Pb2Te2Se", "space_group": "C2/m", "property": "spin–orbit splittings at the band edges", "method": {"name": "r²SCAN with spin–orbit coupling", "program": "dft", "known_error": "In our tests on 11 semiconductors with no atom heavier than tellurium, r²SCAN's split-off energies were typically 5% under the measured ones (in Carrier and Wei, arXiv:cond-mat/0403409), while its gaps are usually too narrow, and its spin splittings have had only one test against measurement (Sakano et al., arXiv:1205.3005)."}, "notes": ["The bands, and so the gap, were made self-consistent with spin–orbit coupling, with no atom moved.", "The crystal has an inversion, which with time reversal keeps every level twofold, so no band's spins are split.", "The ground state's gap with the coupling is from another run, whose band edges were sought in another way.", "Coordinates of k are in the reciprocal axes of the conventional cell.", "The remaining notes are on the crystal's structure and ground state.", "Without spin–orbit coupling, the gap in r²SCAN+rVV10 of a compound of Pb, Bi or Po can be far wider than the real one, as it is in PbTe and Bi₂Te₃.", "With spin–orbit coupling a gap in r²SCAN+rVV10 is usually too narrow, so it needn't be nearer the real one than the gap without."], "structure": {"cell": {"a": 16.244, "b": 4.899, "c": 8.491, "beta": 119.54}, "sites": [["Rb", "4i", 0.4627, 0, 0.2376], ["Pb", "4i", 0.1949, 0, 0.2832], ["Te", "4i", 0.1583, 0, 0.6023], ["Se", "2a", 0, 0, 0]], "relaxed_in": "r²SCAN+rVV10", "starting_structure": "a calculated one from the Alexandria database"}, "values": {"r²SCAN_gap_without_the_coupling_eV": 1.18, "r²SCAN_gap_with_the_coupling_eV": 0.64, "valence_top_at": "near k = (1, 0.12, 0)", "conduction_bottom_at": "zone-boundary point k = (0, 0, 0.5)", "valence_spin_splitting_meV": 0, "valence_spin_splitting_coefficient_α_eV_Å": 0, "conduction_spin_splitting_meV": 0, "conduction_spin_splitting_coefficient_α_eV_Å": 0}, "ground_state": {"method": "r²SCAN+rVV10", "program": "dft", "energy_above_hull_meV_per_atom": 76, "magnetic_order": "none"}, "notes_on_the_results": {"notes": ["Without the coupling, the conduction edge at the zone-boundary point k = (0, 0, 0.5) has three levels within 789 meV. With it, the second pair of levels there lies 993 meV higher than the first, and the third 1.55 eV higher. The closest fit to one threefold level has a split-off energy of 1.15 eV. That doesn't count as a value, since levels so far apart may be unrelated, and fit by chance.", "Without the coupling, the valence edge isn't a threefold level that lies clear of the other bands, so it gets no split-off energy."]}, "run_times": {"this_property": ["r²SCAN single point, 2 runs (7 atoms): 6 s (36 k-points) and 14 s (135 k-points) on 4 vCPUs (Intel Xeon).", "r²SCAN single point with band energies, 2 runs (7 atoms, 36 k-points): 16 s (bands at 87 k-points) and 24 s (bands at 44 k-points) on 4 vCPUs (Intel Xeon).", "r²SCAN+SOC single point with band energies (7 atoms, 36 k-points, with a search for the band edges over many further k-points): 12 s on 16 vCPUs (Intel Xeon).", "Together these used 7.2 vCPU-minutes."]}}